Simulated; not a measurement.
{"formula": "V2B", "space_group": "Fddd", "property": "optical response and colour of a metal", "method": {"name": "r²SCAN", "program": "dft", "known_error": "In our tests on 21 metals, its reflectance near 633 nm missed the measured one by 4 percentage points in the median, but by 19 to 28 in copper, TiN and AuAl₂, and in an earlier test by 38 in VN."}, "notes": ["The spectrum is that of independent particles, without local fields or spin–orbit coupling. The free electrons' damping isn't calculated, but taken as 0.1 eV. The transitions between bands are smeared by 0.1 eV, and their lifetimes, which would smooth peaks and dips, are left out.", "A reflectance is a flat surface's at normal incidence, and the colour is that of its mirror reflection in daylight. They and ε are means over polarisations. The film is free-standing and has that mean ε, and the sunlight is AM1.5G. The sphere is far smaller than the wavelength, and a value for a range is a mean over photon energy.", "The lowest plasmon is taken as the first energy at which ε₁ rises through zero with an ε₂ under 2, or under 5 if that zero is sharp. The strongest peak of energy loss can lie far higher. Over 8 eV ε₁ often grazes zero, so the plasmon can be many eV wide, and another zero could have counted. Its energy hasn't been tested against measurement."], "values": {"unscreened_plasma_energy_of_free_electrons_eV": 3.22, "least_unscreened_plasma_energy_over_polarisations_eV": 1.87, "polarisation_of_plasmon_and_onset": "along b", "lowest_plasmon_eV": 22.8, "interband_onset_eV": null, "reflectance_percent": {"450 nm": 55, "550 nm": 58, "633 nm": 58, "650 nm": 59}, "permittivity_at_633_nm": {"ε1": 4.5, "ε2": 31}, "interband_ε2": {"0.5 eV": 63, "0.75 eV": 48, "1 eV": 37, "1.25 eV": 32, "1.5 eV": 31, "2 eV": 30, "3 eV": 19, "5 eV": 14}, "colour_CIELAB": {"L*": 81, "a*": -1, "b*": 2, "C*": 2}, "sunlight_absorbed_by_an_opaque_piece_percent": 41, "daylight_through_a_10_nm_film_percent": 15, "width_of_hyperbolic_range_eV": 0.0, "absorption_of_a_small_sphere_in_water_um2_per_um3": {"400 to 700 nm": 11, "700 to 1350 nm": 3.8}, "mean_interband_ε2_from_800_to_2500_nm": 40}, "structure": {"origin_choice": 2, "cell": {"a": 4.37, "b": 7.605, "c": 15.054}, "sites": [["V", "16f", 0.125, 0.2931, 0.125], ["V", "16g", 0.125, 0.125, 0.542], ["B", "16g", 0.125, 0.125, 0.0002]], "relaxed_in": "r²SCAN", "starting_structure": "a calculated one from the Alexandria database"}, "ground_state": {"method": "r²SCAN", "program": "dft", "energy_above_hull_meV_per_atom": 61, "magnetic_order": "none"}, "notes_on_the_results": {"notes": ["The free electrons' plasma energy is 3.22 eV (3.5 along a, 3.9 along b and 1.9 along c). The plasmon is given for light polarised along b, where the crystal conducts best. That polarisation's ε₁ first rises through zero at 1.30 eV, but with an ε₂ of 29 that is too damped to count as a plasmon. The lowest zero that is sharp, or has little loss, is the plasmon at 22.80 eV.", "For light polarised along b, the ε₂ of the transitions between bands is already over 1 at 0.3 eV, the lowest energy that is looked at, so no onset is given. A clear window, in which it stays under 1 just above the plasmon, is looked for only where the plasmon lies under 5 eV.", "At 633 nm, depending on the polarisation, it reflects 59% along a, 56% along b and 59% along c, a contrast of 3 points.", "The absorption of a small sphere of it in water has no strong, clear peak between 0.5 and 5 eV, but rises to 38 μm² per μm³ by 5 eV. The sphere's plasmon needs ε₁ near −3.5 and a small ε₂.", "From 0.3 eV, the lowest energy that is looked at, to 1.29 eV, ε₁ is negative for one polarisation and positive for another, and that is the widest of several such stretches. But to count as hyperbolic it has to be larger in size than ε₂ in both, and no such range is 0.05 eV wide. Within that stretch it comes nearest at 0.96 eV, where ε is 6.3 + 34i along a, −13 + 46i along b and 19 + 40i along c.", "The remaining notes are on the crystal's structure and ground state.", "Another structure of this formula, one built by analogy in space group I4/mcm, lies 5 meV per atom below the crystal."]}, "run_times": {"this_property": ["r²SCAN single point with independent-particle optics (12 atoms, 480 k-points, 240-point k-mesh for the optics, 143 bands, k·p interpolation between the k-points): 2.1 min on 4 vCPUs (AMD EPYC)."]}}